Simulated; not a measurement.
{"formula": "Fe2O(CO3)2", "space_group": "C2/c", "property": "Bader charges", "method": {"name": "r²SCAN+U+rVV10 (U = 2.5 eV on Fe), with Bader's analysis of the density", "program": "our DFT code", "known_error": "In our tests on over 100 crystals, our DFT code's and VASP's mean charges of an element differed by 0.01 e in the median, and by about 0.3 e at most, in perchlorates, where our DFT code's match a calculation with all the electrons."}, "notes": ["Sites are numbered by element in the order of the structure's list, and are given only where an element's atoms differ by 0.05 e or more.", "A Bader charge is not an oxidation state: in a salt it's usually smaller, and in an alloy it also counts how the atoms share the space.", "Our own script averages the atoms' charges, and gives any maximum of the density on a bond between two like atoms of a non-metal or metalloid to those atoms.", "The remaining notes are on the crystal's structure and ground state.", "In our tests on oxides, the gap in r²SCAN with a U missed measured ones by 0.5 eV on average, and was about as often too wide as too narrow.", "r²SCAN+U+rVV10 can choose the wrong magnetic order, or give one to a crystal that really has none."], "caution": "The crystal's structure or ground state is in some doubt; see the notes after the results.", "values": {"mean_charges_e": {"Fe": 1.92, "C": 2.39, "O": -1.23}, "charges_of_unlike_sites_e": {"O1": -1.06, "O2": -1.26, "O3": -1.27, "O4": -1.25}, "mean_basin_volumes_Å3": {"Fe": 9.0, "C": 3.0, "O": 15.4}}, "structure": {"cell": {"a": 4.855, "b": 8.63, "c": 12.903, "beta": 92.27}, "sites": [["Fe", "8f", 0.05, 0.0862, 0.3822], ["C", "8f", 0.0665, 0.2386, 0.9052], ["O", "4e", 0, 0.0318, 0.25], ["O", "8f", 0.0592, 0.3649, 0.6122], ["O", "8f", 0.0603, 0.1174, 0.5592], ["O", "8f", 0.1758, 0.2731, 0.1093]], "relaxed_in": "r²SCAN+U+rVV10 (U = 2.5 eV on Fe)", "starting_structure": "a calculated one from the Alexandria database"}, "ground_state": {"method": "r²SCAN+U+rVV10", "program": "our DFT code", "energy_above_hull_meV_per_atom": 85, "magnetic_order": "antiferromagnetic"}, "notes_on_the_results": {"notes": ["The basins leave out 2% of the cell, where the density is under 0.001 electrons per bohr³.", "The remaining notes are on the crystal's structure and ground state.", "The crystal's relaxation began in space group P-1 with 22 atoms in the primitive cell, and ended within 0.03 Å of the higher symmetry of space group C2/c.", "The crystal's strongest bonds, judged by their lengths, formed layers before its relaxation, and now form a three-dimensional network.", "A non-collinear magnetic order, of which none was calculated, is likely to be lower."]}, "run_times": {"this_property": ["Our DFT code, r²SCAN+U+rVV10 single point with Bader charges (22 atoms, 192 k-points, spin-polarised): 2.6 min on 16 vCPUs (Intel Xeon)."]}}